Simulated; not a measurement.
{"formula": "Y3CoAl3Si2", "space_group": "P-62m", "property": "plasma frequency and Fermi velocity", "method": {"name": "r²SCAN", "program": "The DFT code and BoltzTraP2 26.3.1", "known_error": "In our tests on 28 metals, its plasma frequencies missed the measured ones by 13% in the median and were mostly too high, most of all in the magnets Fe and FeSn, at 1.7 and 2.6 times the measured."}, "notes": ["BoltzTraP2 interpolated the bands from 126 irreducible k-points. The sums over the Fermi surface are at 300 K, without spin–orbit coupling. The plasma frequency is Drude's, unscreened. All electrons are taken to have one mean free path λ, which isn't calculated. Correlations that make electrons heavier are left out."], "values": {"plasma_frequency_eV": 2.77, "rms_fermi_velocity_1e5_m_per_s": 4.59, "resistivity_times_mean_free_path_1e-16_ohm_m2": 30.5, "lowest_plasma_frequency_eV": 2.56, "highest_plasma_frequency_eV": 3.16, "resistivity_times_mean_free_path_along_best_axis_1e-16_ohm_m2": 22.3, "resistivity_times_mean_free_path_along_worst_axis_1e-16_ohm_m2": 37.3}, "structure": {"cell": {"a": 6.85, "c": 4.16}, "sites": [["Y", "3f", 0.405, 0, 0], ["Co", "1a", 0, 0, 0], ["Al", "3g", 0.7708, 0, 0.5], ["Si", "2d", "1/3", "2/3", 0.5]], "relaxed_in": "r²SCAN", "starting_structure": "a calculated one from the Open Quantum Materials Database"}, "ground_state": {"method": "r²SCAN", "program": "dft", "energy_above_hull_meV_per_atom": 0, "magnetic_order": "none"}, "notes_on_the_results": {"notes": ["The plasma frequency is 2.56 eV in the ab plane and 3.16 along c, with a root mean square of 2.77. On their own k-mesh, these sums have 0.26 states per eV and atom at the Fermi level.", "The resistivity times λ is 37.3 × 10⁻¹⁶ Ω m² in the ab plane and 22.3 along c, with a harmonic mean of 30.5."]}, "run_times": {"this_property": ["r²SCAN single point with band energies (9 atoms, 360 k-points, bands at 48 k-points): 18 s on 4 vCPUs (AMD EPYC).", "r²SCAN single point with band energies, 2 runs (9 atoms, 360 k-points): 15 s (bands at 126 k-points) and 16 s (bands at 320 k-points) on 16 vCPUs (AMD EPYC).", "BoltzTraP2, band interpolation and Boltzmann transport, 2 runs (9 atoms, 6 bands): 4 s (48 irreducible k-points) and 4 s (126 irreducible k-points) on 4 vCPUs (AMD EPYC).", "Together these used 10 vCPU-minutes."]}}